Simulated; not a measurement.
{"formula": "Ni4Cu3In", "space_group": "Pmma", "property": "relaxed structure and formation energy", "method": {"name": "r²SCAN", "program": "dft", "known_error": "On alloys and other crystals with few anions or none in our tests, it missed measured formation enthalpies by 0.05 eV per atom and volumes by 1.5% on average. Its competing phases and elements may have used any of our builds. Put on one zero, their energies agreed within 0.13 meV per atom in nine of ten, but about one magnetic run in fifty ended in another state."}, "notes": ["A learned potential took the relaxation's first steps, and DFT finished it. No distortion of lower symmetry was looked for, except any that an order of spins or orbitals brings, so the crystal may be unstable against one.", "The hull is built from a list of measured and predicted phases of these elements, in the same method. Most of those were relaxed by a learned potential and then loosely by DFT, which in a few left the potential's cell as it was.", "In our tests the cohesive energies of 22 transition metals missed by 0.4 eV per atom on average, and a compound carries its elements' errors in proportion.", "The states at the Fermi level are averaged over about 0.1 eV.", "A label such as Ni1 counts that element's sites, in the structure's order.", "The formation energy is relative to ferromagnetic fcc Ni, fcc Cu and tetragonal In.", "Our list of phases has no other structure of this formula, so none was compared."], "caution": "Some of these results are doubtful; see the notes after them.", "values": {"formation_energy_eV_per_atom": 0.027, "energy_above_hull_meV_per_atom": 83, "cohesive_energy_eV_per_atom": 4.06, "band_gap_eV": 0.0, "states_at_fermi_level_per_eV_per_atom": 0.59, "unenhanced_sommerfeld_coefficient_mJ_per_K2_per_mol_of_atoms": 1.4, "density_g_per_cm3": 9.4, "volume_Å3_per_atom": 11.92, "magnetic_order": "ferromagnetic", "kind_of_order_is_decided_in_this_method": false, "net_moment_μB_per_formula_unit": 0.27, "dimensions_of_bonding": 3, "is_polar": false, "nearest_neighbours_Å": {"Ni–Cu": 2.45, "Ni–In": 2.59}, "neighbours": {"Ni1": "6 Cu (4 at 2.49 and 2 at 2.55 Å), 4 Ni (1 at 2.49, 2 at 2.57 and 1 at 2.85 Å) and 2 In at 2.59 Å [cuboctahedron]", "Ni2": "6 Cu at 2.45 to 2.74 Å, 4 Ni (1 at 2.47, 2 at 2.57 and 1 at 2.87 Å) and 2 In at 2.59 Å [anticuboctahedron]", "Cu1": "8 Ni at 2.49 Å, 2 Cu at 2.57 Å and 2 In at 2.67 Å [cuboctahedron]", "Cu2": "8 Ni (2 at 2.48 and 6 at 2.49 Å) and 4 Cu (2 at 2.57 and 2 at 2.68 Å) [anticuboctahedron]", "Cu3": "8 Ni (2 at 2.45, 4 at 2.55 and 2 at 2.74 Å), 2 In at 2.68 Å and 2 Cu at 2.68 Å [anticuboctahedron]", "In": "8 Ni at 2.59 Å and 4 Cu (2 at 2.67 and 2 at 2.68 Å) [cuboctahedron]"}, "lowest_mixture_of_other_formulas": [{"formula": "Cu", "share_of_atoms": 0.375}, {"formula": "Ni", "share_of_atoms": 0.375}, {"formula": "NiIn", "space_group": "P6/mmm", "share_of_atoms": 0.25, "formation_energy_eV_per_atom": -0.222, "structure_is_from": "the Materials Project"}], "energy_above_that_mixture_meV_per_atom": 83}, "structure": {"cell": {"a": 8.264, "b": 5.349, "c": 4.316}, "sites": [["Ni", "4g", 0, 0.2332, 0], ["Ni", "4k", 0.25, 0.2313, 0.355], ["Cu", "2c", 0, 0, 0.5], ["Cu", "2e", 0.25, 0, 0.8558], ["Cu", "2f", 0.25, 0.5, 0.8952], ["In", "2d", 0, 0.5, 0.5]], "relaxed_in": "r²SCAN", "before_relaxation": {"source": "a calculated one from the Alexandria database", "space_group": "Pmma", "cell": {"a": 8.382, "b": 5.394, "c": 4.386}, "sites": [["Ni", "4g", 0, 0.2338, 0], ["Ni", "4k", 0.25, 0.232, 0.3514], ["Cu", "2c", 0, 0, 0.5], ["Cu", "2e", 0.25, 0, 0.8521], ["Cu", "2f", 0.25, 0.5, 0.8907], ["In", "2d", 0, 0.5, 0.5]]}}, "notes_on_the_results": {"notes": ["The magnetic order is undecided, since the lowest states are too close to rank with confidence. DFT often gives a metal weak moments that the real one lacks, so this one's may not be real."]}, "run_times": {"relaxation_and_ground_state": ["The learned potential PET-OMat, first guess at the structure, which DFT may not use (16 atoms): 9 s on 4 vCPUs (Intel Xeon).", "r²SCAN single point, 2 runs (16 atoms): 17 s (180 k-points, light settings) and 36 s (48 k-points, spin-polarised) on 4 vCPUs (Intel Xeon).", "r²SCAN single point, 10 runs: from 11 s (16 atoms, 180 k-points, spin-polarised, light settings) to 94 s (32 atoms, 96 k-points, spin-polarised, light settings) on 16 vCPUs (Intel Xeon), summing to 6.5 min.", "r²SCAN relaxation, 2 runs (16 atoms, 210 k-points, spin-polarised, 5 steps): 40 to 45 s each on 16 vCPUs (Intel Xeon).", "r²SCAN single point with band energies (16 atoms, 480 k-points, bands at 215 k-points, spin-polarised): 89 s on 16 vCPUs (Intel Xeon).", "Together these used 2.6 vCPU-hours."]}}